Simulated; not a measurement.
{"formula": "Ba2MnPuSe5", "space_group": "Cmc2_1", "property": "magnetic ground state among collinear orders", "method": {"name": "r²SCAN+rVV10", "program": "dft", "known_error": "On compounds of Ce, Yb and the actinides in our tests, it told rightly whether a magnet has a net moment or is an antiferromagnet in 29 of 41, and gave moments to 30 of 43 that have no magnetic order."}, "notes": ["The moments are spins alone, and a site's is that within a sphere whose radius is about 0.4 of its atom's shortest bond.", "A label such as Se1 counts that element's sites, in the structure's order.", "The values with spin–orbit coupling rest on a further run, with no atom moved and the spins started along c. All the others leave it out. A small change in an actinide's spin doesn't show that the coupling matters little.", "The polarisation is averaged over about 0.1 eV.", "A partly filled 5f shell has several states in r²SCAN, and a calculation can end in one that is up to 0.1 eV per atom above the lowest, with another gap and another ranking of the magnetic orders.", "The moments on plutonium are the spins alone, without the orbital moment, which opposes the spin and is usually as large or larger. The real moments on plutonium, and their order, may be quite different, or they may vanish. With five 5f electrons plutonium's real moment is about 1 μB at most, and with six it is zero, so a larger spin here doesn't mean a larger real moment.", "r²SCAN+rVV10 can give a metal moments that are too large, or that the real one lacks, and can choose the wrong order."], "caution": "Some of these results are doubtful; see the notes after them.", "structure": {"cell": {"a": 4.343, "b": 18.401, "c": 13.163}, "sites": [["Ba", "4a", 0, 0.1134, 0], ["Ba", "4a", 0, 0.1242, 0.367], ["Mn", "4a", 0, 0.4437, 0.2525], ["Pu", "4a", 0, 0.2029, 0.6679], ["Se", "4a", 0, 0.0479, 0.6544], ["Se", "4a", 0, 0.2933, 0.0267], ["Se", "4a", 0, 0.3103, 0.3134], ["Se", "4a", 0, 0.3528, 0.6817], ["Se", "4a", 0, 0.5022, 0.4184]], "relaxed_in": "r²SCAN+rVV10", "starting_structure": "a calculated one from the Alexandria database"}, "values": {"magnetic_order": "ferromagnetic", "kind_of_order_is_decided_in_this_method": false, "net_moment_μB_per_formula_unit": 9.0, "magnetisation_T": 0.4, "site_moments_μB": {"Mn": 4.1, "Pu": 4.4, "Se1": -0.07, "Se2": -0.08, "Se3": -0.06, "Se4": -0.09}, "spin_polarisation_at_fermi_level_percent": 100, "whole_band_gap_of_the_insulating_spin_eV": 2.41, "with_spin_orbit": {"sizes_of_spin_moments_μB": {"Mn": 4.11, "Pu": 4.18}, "net_spin_moment_μB_per_formula_unit": 8.86}, "without_it_on_the_same_k_points": {"sizes_of_spin_moments_μB": {"Mn": 4.1, "Pu": 4.4}, "net_spin_moment_μB_per_formula_unit": 9.0}, "list_of_orders": [{"order": "spins opposed in half of the Mn–Pu pairs at 3.64 Å, all at 6.60 Å and all of the Mn–Mn pairs at 6.90 Å", "energy_meV_per_magnetic_atom": -34}, {"order": "parallel spins", "energy_meV_per_magnetic_atom": 0}, {"order": "spins opposed in none of the Mn–Pu pairs at 3.64 Å, none at 6.60 Å and all of the Mn–Mn pairs at 6.90 Å", "energy_meV_per_magnetic_atom": 5.9}, {"order": "spins opposed in all of the Mn–Pu pairs at 3.64 Å, none at 6.60 Å and none of the Mn–Mn pairs at 6.90 Å", "energy_meV_per_magnetic_atom": 78}, {"order": "Mn opposed to Pu (spins opposed in all of the Mn–Pu pairs at 3.64 Å, all at 6.60 Å and none of the Mn–Mn pairs at 6.90 Å)", "energy_meV_per_magnetic_atom": 86}]}, "ground_state": {"method": "r²SCAN+rVV10", "program": "dft", "energy_above_hull_meV_per_atom": 8}, "notes_on_the_results": {"notes": ["By their coarse meshes of k-points, the list's energies can be several meV off.", "The magnetic order is undecided, since the states that were compared may fill their orbitals differently. The values are for the one that ends lowest.", "This is the lowest state found from 14 collinear starts. The list's distances and energies, per Mn or Pu atom, are from rougher runs with fewer k-points, on the structure relaxed from parallel spins. With the two compared states relaxed and with the full k-points, the best other state lies 21 meV per Mn or Pu atom higher. The list leaves out further states, from +6.3 up.", "The rougher runs and the final ones disagree by far more than their k-points explain, so they probably reached different fillings of the orbitals. So the differences from parallel spins in the list aren't couplings of the spins, and the order is in doubt.", "It is a half-metal, with its gap in the minority spin. r²SCAN puts the filled 5f levels of plutonium too high and the empty ones too low, which can close a gap, and then makes its magnetic order and spin polarisation unreliable.", "The ground state's bands, in r²SCAN+rVV10, touch or overlap only slightly, and that functional can close a real gap."]}}